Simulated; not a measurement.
{"formula": "As2Se3", "space_group": "P2_1/c", "property": "point defect", "of": {"defect": "Sn on As's site", "site": ["As", "4e", 0.374, 0.1972, 0.7646]}, "method": {"name": "HSE06 supercell at one k-point, with the atoms relaxed from where r²SCAN+rVV10 left them after a search in PBEsol, and corrected for its size, with r²SCAN+rVV10's changes of energy in a larger supercell of 120 atoms", "program": "VASP 6.6.1, with our DFT code for the band gap and the permittivities, and pydefect 0.10.1 for the correction", "known_error": "Twenty donors' levels were 0.13 eV from measured ones on average, but the eight deeper than 0.1 eV were 0.3 off and the worst 1.2; those tests had no larger supercell and no relaxation in the hybrid."}, "notes": ["Only the nearest neighbours are listed, so longer bonds may be left out. An element's sites are numbered in the order in which the structure lists them.", "The remaining notes are on the crystal's structure and ground state.", "The gap in r²SCAN+rVV10 is typically 20 to 30% too narrow, by our tests."], "caution": "Some of these results are doubtful; see the notes after them.", "values": {"host_band_gap_eV": 2.07, "stable_charges": [1, 0, -1], "transition_levels": [{"charges": "+1/0", "above_valence_band_eV": 0.75, "below_conduction_band_eV": 1.32}, {"charges": "0/-1", "above_valence_band_eV": 0.84, "below_conduction_band_eV": 1.23}], "capture_of_a_carrier": {"charge_before": 0, "captures": "electron", "zero_phonon_line_eV": 1.23, "relaxation_energy_eV": 0.42, "mean_phonon_energy_meV": 17, "huang_rhys_factor": 24.6, "classical_barrier_to_nonradiative_capture_eV": 0.4, "emission_peak_if_radiative_eV": 0.81, "emission_width_at_300_K_eV": 0.35}}, "structure": {"cell": {"a": 4.327, "b": 10.001, "c": 12.799, "beta": 109.23}, "sites": [["As", "4e", 0.1074, 0.1756, 0.4892], ["As", "4e", 0.374, 0.1972, 0.7646], ["Se", "4e", 0.1291, 0.6195, 0.5972], ["Se", "4e", 0.3164, 0.0914, 0.3468], ["Se", "4e", 0.4409, 0.7022, 0.3782]], "relaxed_in": "r²SCAN+rVV10", "starting_structure": "a measured one from the Crystallography Open Database"}, "ground_state": {"method": "r²SCAN+rVV10", "program": "our DFT code", "energy_above_hull_meV_per_atom": 0, "magnetic_order": "none"}, "notes_on_the_results": {"notes": ["Charges from +1 to −1 were calculated, in a supercell of 60 atoms whose images lie 10.0 Å apart. There, at one mean-value k-point, away from Γ, VASP relaxed 19 defect structures with PBEsol, and then, with r²SCAN+rVV10, the best at each charge that the defect held. A relaxation stops, often at its first step in the second functional, once it is predicted to gain under 4 meV more in the first or 8 meV in the second, and that gain is counted. One that runs out of steps may have up to 50 meV left. The size correction (after Kumagai and Oba) uses a static permittivity of 7.4 to 14.9 by axis. Each of two sites of As had its own search through the charges. The numbers here are for the site As2, on which the defect costs least in r²SCAN+rVV10, to within 0.05 eV, at a charge of 0.", "VASP then relaxed the perfect cell and four of the defect's structures in HSE06, on the same lattice but without dispersion forces. The perfect cell's atoms moved by up to 0.04 Å, which gained 0.13 eV, and the defect's structures were given the same moves beforehand. The valence-band top is the perfect cell's highest level, moved by r²SCAN's step from its k-point to the true top. The gap of 2.07 eV is HSE06's by our DFT code on r²SCAN's structure, plus the 0.07 eV by which relaxing widened it at the cell's k-point.", "With r²SCAN+rVV10, VASP also relaxed the states that are stable or nearly so in a larger supercell, of 120 atoms whose images lie 15.7 Å apart, and corrected them likewise. That changed their energies by −0.01 eV at +1, 0.00 eV at 0 and −0.04 eV at −1. HSE06 wasn't run in that cell, and its energies at those charges are given the same changes.", "As the Fermi level rises through the gap, the defect's charge goes from +1 to 0, then −1. (+1/0) lies 0.75 eV above the valence-band top and 1.32 eV below the conduction-band bottom. (0/−1) lies 0.84 eV above the valence-band top and 1.23 eV below the conduction-band bottom.", "Counting from the valence-band top, the study from r²SCAN+rVV10's energies, in HSE06's gap of 2.00 eV on r²SCAN's structure, has (+1/0) at 0.60 eV; (0/−1) at 0.78 eV.", "At a charge of −1, it has 3 Se at 2.68 to 2.73 Å, where As had 3 Se at 2.39 to 2.42 Å, and lies 0.3 Å off the site. At a charge of 0, with one unpaired electron and 70% of the atoms' spin on one Sn and two Se, it has 4 Se at 2.60 to 3.02 Å, where As had 3 Se at 2.39 to 2.42 Å. At a charge of +1, it has 4 Se at 2.53 to 2.69 Å, where As had 3 Se at 2.39 to 2.42 Å, and lies 0.4 Å off the site.", "The defect's own relaxation in HSE06 gained 0.02 eV at +1, 0.01 eV at 0 and 0.01 eV at −1.", "At a charge of 0 the defect can capture an electron from the conduction-band bottom, which frees 1.23 eV. The atoms then move, by 6.6 amu^½ Å in mass-weighted distance, and give 0.42 eV to phonons, so the emission peaks at 0.81 eV. Of that relaxation, 0.04 eV is the correction for the cell's size, mostly for the ions' polarisation beyond it. The motion and its forces are only those within the cell. By the forces that set off that motion, the phonons' mean energy is 17 meV, and so the Huang–Rhys factor is 25. That makes the band 0.20 eV wide at half its height in the cold, and 0.35 eV at 300 K. The two states' parabolas cross 0.40 eV up, which is the classical barrier to capture without light. Any error in HSE06's gap passes into these energies. Stiff modes rule the phonons' mean energy, so the Huang–Rhys factor is a lower bound. In our one test, HSE06 put the emission of C in GaN 0.6 eV too low.", "The levels on the other site are only for information, and are from r²SCAN+rVV10's energies in the first supercell, counted from HSE06's valence-band top. On As1 it costs 0.16 eV less in mid-gap, and has (+1/0) unsettled at 0.13 eV; (0/−1) at 0.60 eV.", "The charge 0 is stable by only 0.04 eV, which is within this method's error, so it may not be stable at all."]}, "run_times": {"this_property": ["Our DFT code, r²SCAN single point (20 atoms, 20 k-points): 11 s on 4 vCPUs (AMD EPYC).", "Our DFT code, r²SCAN single point (20 atoms, 84 k-points): 28 s on 16 vCPUs (Intel Xeon).", "Our DFT code, r²SCAN single point with band energies, 4 runs (20 atoms): from 7 s (48 k-points, bands at 4 k-points) to 19 s (20 k-points, bands at 61 k-points) on 16 vCPUs, summing to 57 s.", "Our DFT code, HSE06 single point with band energies (20 atoms, 24 k-points, bands at 6 k-points): 3.5 min on 32 vCPUs (AMD EPYC).", "Our DFT code, r²SCAN DFPT Γ-point phonons, permittivity and Born charges with their ground state (20 atoms, 45 k-points, 140-point k-mesh for the density and further k-points of its own for the field's response): 4.2 min on 16 vCPUs (AMD EPYC).", "pydefect, finite-size charge corrections, 37 runs: 2 to 5 s each on 4 vCPUs, summing to 95 s.", "Its runs, timed or not, include those on the perfect crystal, and the semilocal search for the defect's structures."]}}